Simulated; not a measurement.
{"formula": "Sb2OS2", "space_group": "P4/nmm", "property": "electric field gradients and quadrupole couplings", "method": {"name": "r²SCAN+rVV10", "program": "dft", "known_error": "In our tests on 74 crystals, 83 quadrupole couplings of various elements lay typically 10% from the measured ones, and within 25% four times in five, though small ones can be far off."}, "notes": ["The gradients are for atoms at rest. Vzz is the tensor's principal value of largest size. A coupling is the size of eQVzz/h, for the isotope's tabulated quadrupole moment Q (Stone, IAEA, INDC(NDS)-0833, 2021). A site's number counts its element's sites in the structure's order.", "Spin–orbit coupling is left out, which can move the gradients at and beside Sb. In our tests it moved some heavy elements' by next to nothing, and Bi's in Bi₂Se₃ by over half.", "The remaining notes are on the crystal's structure and ground state.", "The ground state's two gaps alone don't show whether spin–orbit coupling has inverted the bands.", "With spin–orbit coupling a gap in r²SCAN+rVV10 is usually too narrow, unless the bands are inverted, so it needn't be nearer the real one than the gap without."], "caution": "The crystal's structure or ground state is in some doubt; see the notes after the results.", "structure": {"origin_choice": 2, "cell": {"a": 3.836, "c": 13.536}, "sites": [["Sb", "2c", 0.25, 0.25, 0.09], ["Sb", "2c", 0.25, 0.25, 0.6355], ["O", "2a", 0.75, 0.25, 0], ["S", "2c", 0.25, 0.25, 0.3837], ["S", "2c", 0.25, 0.25, 0.8133]], "relaxed_in": "r²SCAN+rVV10", "starting_structure": "a guess, made by putting other elements into another crystal's structure, and relaxing or resizing it with learned potentials"}, "values": {"sites": {"Sb1": {"Vzz_1e21_V_per_m2": -6.42, "asymmetry": 0.0, "Vzz_axis": "along c", "isotope": "121Sb", "quadrupole_coupling_size_MHz": 84.3, "highest_NQR_line_MHz": 25.3}, "Sb2": {"Vzz_1e21_V_per_m2": -13.9, "asymmetry": 0.0, "Vzz_axis": "along c (towards a neighbouring S)", "isotope": "121Sb", "quadrupole_coupling_size_MHz": 183, "highest_NQR_line_MHz": 54.9}, "O": {"Vzz_1e21_V_per_m2": -1.3, "asymmetry": 0.0, "isotope": "17O", "quadrupole_coupling_size_MHz": 0.804, "highest_NQR_line_MHz": 0.241}, "S1": {"Vzz_1e21_V_per_m2": -13.8, "asymmetry": 0.0, "isotope": "33S", "quadrupole_coupling_size_MHz": 23.1, "highest_NQR_line_MHz": 11.6}, "S2": {"Vzz_1e21_V_per_m2": 9.63, "asymmetry": 0.0, "isotope": "33S", "quadrupole_coupling_size_MHz": 16.2, "highest_NQR_line_MHz": 8.08}}}, "ground_state": {"method": "r²SCAN+rVV10", "program": "dft", "energy_above_hull_meV_per_atom": 69, "magnetic_order": "none"}, "notes_on_the_results": {"notes": ["By Löwdin's projections, Sb1's p orbital along the axis of Vzz holds 0.66 electrons, and the two across it 0.61 each on average; Sb2's p orbital along the axis of Vzz holds 0.83 electrons, and the two across it 0.79 each on average. These counts move charge from anions to cations, so they compare only between sites with like neighbours, and to about 0.03 electron. In our tests an imbalance of under 0.2 electron followed the gradient poorly.", "The remaining notes are on the crystal's structure and ground state.", "The crystal lies 69 meV per atom above another structure of this formula, a measured one (COD 9009342) in space group P-1.", "In r²SCAN+rVV10, a gap as narrow as this crystal's is often half the real one, or less."]}, "run_times": {"this_property": ["r²SCAN+rVV10 single point with electric field gradients (10 atoms, 196 k-points): 8 s on 4 vCPUs (AMD EPYC).", "r²SCAN+rVV10 single point (10 atoms, 196 k-points): 8 s on 4 vCPUs (AMD EPYC).", "Together these used 64 vCPU-seconds."]}}